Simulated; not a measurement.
{"formula": "Ra3MgTa2O9", "space_group": "P-3m1", "property": "spin–orbit splittings at the band edges", "method": {"name": "r²SCAN with spin–orbit coupling", "program": "dft", "known_error": "In our tests on 11 semiconductors with no atom heavier than tellurium, r²SCAN's split-off energies were typically 5% under the measured ones (in Carrier and Wei, arXiv:cond-mat/0403409), while its gaps are usually too narrow, and its spin splittings have had only one test against measurement (Sakano et al., arXiv:1205.3005)."}, "notes": ["The bands, and so the gap, were made self-consistent with spin–orbit coupling, with no atom moved.", "The crystal has an inversion, which with time reversal keeps every level twofold, so no band's spins are split.", "The remaining notes are on the crystal's structure and ground state.", "Nearly all the compounds of Ra from which the hull is built are copies of like elements' compounds, so a missing competing phase is likelier than usual.", "In a wide-gap oxide of Ti, V, Nb, Ta, Mo or W, the gap in r²SCAN is typically 0 to 15% below the measured edge of absorption, by our tests.", "With spin–orbit coupling a gap in r²SCAN is usually too narrow, so it needn't be nearer the real one than the gap without."], "structure": {"cell": {"a": 5.863, "c": 7.201}, "sites": [["Ra", "1a", 0, 0, 0], ["Ra", "2d", "1/3", "2/3", 0.3357], ["Mg", "1b", 0, 0, 0.5], ["Ta", "2d", "1/3", "2/3", 0.8242], ["O", "3e", 0.5, 0, 0], ["O", "6i", 0.1738, 0.8262, 0.6774]], "relaxed_in": "r²SCAN", "starting_structure": "a guess, made by putting other elements into another crystal's structure, with its cell estimated from like compounds, by learned potentials and a fit to DFT's volumes"}, "values": {"r²SCAN_gap_without_the_coupling_eV": 3.95, "r²SCAN_gap_with_the_coupling_eV": 3.8, "valence_top_at": "Γ", "conduction_bottom_at": "Γ", "valence_spin_splitting_meV": 0, "valence_spin_splitting_coefficient_α_eV_Å": 0, "conduction_split_off_energy_eV": 0.3, "conduction_spin_splitting_meV": 0, "conduction_spin_splitting_coefficient_α_eV_Å": 0}, "ground_state": {"method": "r²SCAN", "program": "dft", "energy_above_hull_meV_per_atom": 0, "magnetic_order": "none"}, "notes_on_the_results": {"notes": ["Without the coupling, the conduction edge at Γ has three levels within 175 meV. With it, the second pair of levels there lies 172 meV higher than the first, and the third 418 meV higher. That fits one threefold level which the crystal field has split, with a split-off energy of 304 meV, though the levels' orbitals weren't examined.", "Without the coupling, the valence edge isn't a threefold level that lies clear of the other bands, so it gets no split-off energy."]}, "run_times": {"this_property": ["r²SCAN+SOC single point with band energies (15 atoms, 4×4×4 k-mesh, with a search for the band edges over many further k-points): 2.4 min on 16 vCPUs (Intel Xeon)."]}}